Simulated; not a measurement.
{"formula": "La2Si2O7", "space_group": "C2/m", "property": "point defect", "of": {"defect": "F on O's site", "site": ["O", "4i", 0.3647, 0, 0.7146]}, "method": {"name": "HSE06 supercell at one k-point, with the atoms held where r²SCAN left them after a search in PBEsol, and corrected for its size", "program": "VASP 6.6.1, with our DFT code for the band gap and the permittivities, and pydefect 0.10.1 for the correction"}, "notes": ["Only the nearest neighbours are listed, so longer bonds may be left out.", "The remaining notes are on the crystal's structure and ground state.", "The gap in r²SCAN is typically 20 to 30% too narrow, by our tests."], "caution": "Some of these results are doubtful; see the notes after them.", "structure": {"cell": {"a": 7.269, "b": 9.497, "c": 4.771, "beta": 100.81}, "sites": [["La", "4g", 0, 0.3029, 0], ["Si", "4i", 0.2116, 0, 0.4194], ["O", "2c", 0, 0, 0.5], ["O", "4i", 0.3647, 0, 0.7146], ["O", "8j", 0.2344, 0.1415, 0.2347]], "relaxed_in": "r²SCAN", "starting_structure": "a calculated one from the Alexandria database"}, "values": {"host_band_gap_eV": 6.22, "stable_charges": null, "transition_levels": [{"charges": "+1/-1", "above_valence_band_eV": null, "below_conduction_band_eV": null}]}, "ground_state": {"method": "r²SCAN", "program": "our DFT code", "energy_above_hull_meV_per_atom": 62, "magnetic_order": "none"}, "notes_on_the_results": {"notes": ["Charges from +1 to −1 were calculated, in a supercell of 66 atoms whose images lie 9.5 Å apart. There, at one mean-value k-point, away from Γ, VASP relaxed 13 defect structures with PBEsol, and then, with r²SCAN, the best at each charge that the defect held. A relaxation stops, often at its first step in the second functional, once it is predicted to gain under 4 meV more in the first or 8 meV in the second, and that gain is counted. One that runs out of steps may have up to 50 meV left. The size correction (after Kumagai and Oba) uses a static permittivity of 9.8 to 11.5 by axis. Of three sites it is on the one that is lowest at a charge of +1, by 0.12 and 0.86 eV in PBEsol. Its other charges were started only there, and on another site its levels may differ.", "VASP then ran HSE06 on three of the defect's structures and on the perfect cell, with the atoms held. Those are the states that were stable in r²SCAN or might become so, and the hybrid hasn't tested any other charge. The valence-band top is the perfect cell's highest level, moved by r²SCAN's step from its k-point to the true top, and the gap of 6.2 eV is HSE06's by our DFT code.", "The study in r²SCAN has these doubts. At a charge of 0 the electron settles on La, whose empty 4f levels r²SCAN puts too low, so that charge's energy and levels aren't settled. Whether a charge more negative than 0 is stable isn't known, since that turns on an energy that this method can't give. The hybrid ran only on its structures, so a level beside a charge of 0 isn't settled here either.", "As the Fermi level rises through the gap, the defect's charge seems to go from +1 to −1. (+1/−1) isn't settled: at a charge of 0, the study in r²SCAN, with self-interaction taken out, traps its electron, and the hybrid binds it less than that study does, and by under 0.6 eV if at all, on a structure from that study. Whatever that state's energy, the charges +1 and −1 cross 5.25 eV above the valence-band top and 0.97 eV below the conduction-band bottom, so the donor level is at least that deep. The charge of −1 may not be stable at all, since the state at a charge of 0 may lie lower.", "Counting from the valence-band top, the study from r²SCAN's energies, in the same gap, has (+1/0) at 4.86 eV; (0/−1) unsettled at 5.43 eV. That study's energy at a charge of 0 isn't plain r²SCAN's, whose self-interaction tends to spread a carrier. The trapped electron's energy is taken from its orbital, as calculated in the same structure without that carrier. Not all of that study's levels are settled.", "At a charge of +1, it has 1 Si at 1.68 Å, where O had 1 Si at 1.62 Å and 2 La at 2.41 Å (of which 2 La are now 2.63 Å away). At a charge of −1, it has 2 La at 2.28 Å, where O had 1 Si at 1.62 Å and 2 La at 2.41 Å (of which 1 Si is now 2.94 Å away), and lies 0.3 Å off the site, and one Si atom has moved 1.0 Å away from the defect's site.", "With self-interaction taken out, the study in r²SCAN traps an electron 1.36 eV from the conduction-band bottom, at a charge of 0. Methods can differ by half an eV or more on such a carrier, even on one structure.", "Much of the conduction-band bottom lies on La, whose 4f levels r²SCAN misplaces, so the defect's levels are less sure than usual.", "These further numbers aren't settled. A state at a charge of 0 isn't counted, since a carrier is bound less than in r²SCAN with its self-interaction taken out. If it is counted, then by HSE06's own states, at +1, 0 and −1, (+1/0) lies 0.21 eV inside the conduction band.", "HSE06 often makes so wide a gap too narrow, by a few tenths of an eV or, in the widest, by over 2 eV, so levels may lie further from one edge or both than is given, and one just inside the true gap may be missed.", "The remaining notes are on the crystal's structure and ground state.", "The crystal lies 62 meV per atom above another structure of this formula, in space group P4_1."], "on_the_method": {"known_error": "Twenty donors' levels were 0.13 eV from measured ones on average, but the eight deeper than 0.1 eV were 0.3 off and the worst 1.2."}}, "run_times": {"this_property": ["Our DFT code, r²SCAN single point (11 atoms, 75 k-points): 8 s on 4 vCPUs (AMD EPYC).", "Our DFT code, HSE06 single point with band energies (11 atoms, 36 k-points, bands at 3 k-points): 42 s on 16 vCPUs (AMD EPYC).", "Our DFT code, r²SCAN single point with band energies (11 atoms, 135 k-points, bands at 4 k-points): 10 s on 4 vCPUs (AMD EPYC).", "Our DFT code, r²SCAN DFPT Γ-point phonons, permittivity and Born charges with their ground state (11 atoms, 75 k-points, further k-points of its own for the field's response): 17 s on 16 vCPUs (AMD EPYC).", "pydefect, finite-size charge corrections, 18 runs: 2 s each on 4 vCPUs, summing to 36 s.", "Its runs, timed or not, include those on the perfect crystal, and the semilocal search for the defect's structures."]}}